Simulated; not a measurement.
{"formula": "BAs", "space_group": "F-43m", "property": "point defect", "of": {"defect": "Ge on B's site"}, "method": {"name": "HSE06 supercell at one k-point, with the atoms relaxed from where r²SCAN left them after a search in PBEsol, and corrected for its size, with r²SCAN's changes of energy in a larger supercell of 128 atoms", "program": "VASP 6.6.1, with our DFT code for the band gap and the permittivities, and pydefect 0.10.1 for the correction", "known_error": "Twenty donors' levels were 0.13 eV from measured ones on average, but the eight deeper than 0.1 eV were 0.3 off and the worst 1.2; those tests had no larger supercell and no relaxation in the hybrid."}, "notes": ["Charges from +1 to −1 were calculated, in a supercell of 54 atoms whose images lie 10.1 Å apart. There, at one mean-value k-point, away from Γ, VASP relaxed eight defect structures with PBEsol, and then, with r²SCAN, the best at each charge that the defect held. A relaxation stops, often at its first step in the second functional, once it is predicted to gain under 4 meV more in the first or 8 meV in the second, and that gain is counted. One that runs out of steps may have up to 50 meV left. The size correction (after Kumagai and Oba) uses a static permittivity of 9.4.", "A DX centre isn't ruled out, since the search has missed that deep state of charge −1 in other such donors. Only the nearest neighbours are listed, so longer bonds may be left out.", "A shallow level's depth isn't the hybrid's own, since the model takes its mass and permittivity from the study in r²SCAN.", "The remaining notes are on the crystal's structure and ground state.", "The gap in r²SCAN is typically 20 to 30% too narrow, by our tests."], "values": {"host_band_gap_eV": 1.83, "stable_charges": [1, 0], "further_charges_may_be_stable": true, "transition_levels": [{"charges": "+1/0", "above_valence_band_eV": 1.79, "below_conduction_band_eV": 0.04, "kind": "shallow donor"}]}, "structure": {"cell": {"a": 4.784}, "sites": [["B", "4a", 0, 0, 0], ["As", "4c", 0.25, 0.25, 0.25]], "relaxed_in": "r²SCAN", "starting_structure": "a measured one from the Crystallography Open Database"}, "ground_state": {"method": "r²SCAN", "program": "our DFT code", "energy_above_hull_meV_per_atom": 19, "magnetic_order": "none"}, "notes_on_the_results": {"notes": ["VASP then relaxed the perfect cell and three of the defect's structures in HSE06, on the same lattice. The perfect cell's atoms hardly moved. The valence-band top is the perfect cell's highest level, moved by r²SCAN's step from its k-point to the true top, and the gap of 1.8 eV is HSE06's by our DFT code.", "With r²SCAN, VASP also relaxed the states that are stable or nearly so in a larger supercell, of 128 atoms whose images lie 13.5 Å apart, and corrected them likewise. That changed their energies by −0.10 eV at +1 and −0.16 eV at 0. HSE06 wasn't run in that cell, and its energies at those charges are given the same changes.", "As the Fermi level rises through the gap, the defect's charge goes from +1 to 0. (+1/0) is shallow: no deeper state of its electron was found, and a hydrogen-like model with a calculated band mass of 0.29 free-electron masses binds it by roughly 0.045 eV. No negative state was found to be stable in the gap (though the crossing (+1/−1) lies only 0.35 eV inside the conduction band).", "Counting from the valence-band top, the study from r²SCAN's energies, in the same gap, has (+1/0) shallow, about 0.045 eV from the conduction-band bottom by a hydrogen-like model.", "At a charge of +1, it has 4 As at 2.30 Å, where B had 4 As at 2.07 Å.", "The defect's own relaxation in HSE06 gained 0.00 eV at +1, 0.01 eV at 0 and 0.01 eV at −1."]}, "run_times": {"this_property": ["Our DFT code, r²SCAN single point (2 atoms, 7×7×7 k-mesh): 3 s on 4 vCPUs (AMD EPYC).", "Our DFT code, HSE06 single point with band energies (2 atoms, 8×8×8 k-mesh, bands at 2 k-points): 8 s on 16 vCPUs (AMD EPYC).", "Our DFT code, r²SCAN single point with band energies (2 atoms, 9×9×9 k-mesh, bands at 4 k-points): 4 s on 4 vCPUs (AMD EPYC).", "Our DFT code, r²SCAN DFPT Γ-point phonons, permittivity and Born charges with their ground state (2 atoms, 7×7×7 k-mesh, 7×7×7 k-mesh for the density and further k-points of its own for the field's response): 9 s on 4 vCPUs (AMD EPYC).", "pydefect, finite-size charge corrections, 11 runs: 2 to 3 s each on 4 vCPUs, summing to 25 s.", "Its runs, timed or not, include those on the perfect crystal, and the semilocal search for the defect's structures."]}}